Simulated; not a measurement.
{"step": "SiFI* → SiF* + I*", "face": "Mo₅Si₃(110)", "about": "Part of a network of reactions for the thermal atomic layer deposition of Mo5Si3 on itself. The slab was cut from the crystal at rev-vdW-DF2's lattice (a = 9.661, c = 4.905 Å), and is 6.8 Å thick, with its lowest 39% of atoms held and Si outermost. In rev-vdW-DF2 it had the lowest surface energy of 18 endings of 3 low-index faces that aren't polar, each in its smallest cell, at chemical potentials midway between those of the film's equilibria with its two neighbouring solids. In rev-vdW-DF2's tests of this slab with Cl, CO and an adatom, a finer k-mesh than the energies' moved an energy of adsorption by up to 0.01 eV (0.7%), a wider cell (where the site was the same) by 0.010 eV (0.5%), and more held layers by 0.11 eV (5.8%), where the percentages are of those energies' mean size.", "method": "Plane-wave PAW DFT in our DFT code. rev-vdW-DF2 made the structures and vibrations, from starts that learned potentials proposed, and r²SCAN+rVV10, optB88-vdW and RPBE are single points on those structures. optB88-vdW is close kin to rev-vdW-DF2, so their agreement shows little, and RPBE has no dispersion, so it binds large fragments too weakly. A star marks what is adsorbed. Each fragment is alone in its cell on a clean face, where a film that grows is crowded and rough. Energies are electronic, with no zero-point energy unless they say so. The slab is Mo30Si24, with its lowest 21 atoms held, in a cell of 1.01 nm² by 22.5 Å, with a dipole correction. Its k-mesh is 2×2 shifted for structures and 3×3 for energies, which are extrapolated from a Gaussian smearing of 0.2 eV. Each energy had a search for lower electronic states. rev-vdW-DF2's also tested for a magnet, and the other methods have spin only where it found one. Wavenumbers are with the slab held still, so by the reduced mass the stretch of a bond to one of its atoms is too low, by up to about half where that atom is much the lighter. Reactants and products are each at their lowest found, and apart, from runs that aren't among those timed here. Atoms count as bonded within 1.22 times the sum of their covalent radii plus 0.1 Å, and hollows of different stacking aren't told apart.", "search": "The learned potential PET-MAD began 18 scans and 40 guesses with the bonds half made, and refined the lowest, which it also tried at 24 other places. Another learned potential climbed from 32 copies of the lowest tops. DFT tried 2 of the lowest paths, and a lower one may exist. Moves between sites and conformers are taken to be faster than the step. One calculator jumped between all these structures, which is the likely cause of any warning on its trajectory's energy.", "known_errors": ["Against 15 barriers of small molecules on Ru, Rh, Ir and NiAl, derived from measurements (three are those of functionals that match molecular beams, one of them RPBE), the mean absolute error was 0.41 eV (46% of the mean size) in rev-vdW-DF2, 0.50 (55%) in r²SCAN+rVV10, 0.35 (39%) in optB88-vdW and 0.16 (18%) in RPBE. On average rev-vdW-DF2 put the 7 from the gas 0.56 eV (77%) too low, the 5 splittings on the surface 0.29 eV (31%) too low and the 3 recombinations 0.28 eV (22%) too high. In rev-vdW-DF2, 29 differences between them of over 0.2 eV (0.87 on average) were 58% off, and 86% had the right sign. So rev-vdW-DF2 missed our pass mark (0.2 eV and 25%, with differences under 50% off and 85% right in sign). RPBE met it. Trends between faces are barely tested. No measured case had a halogen, a precursor or a large ligand, or was on Mo or a silicide.", "A random 162 steps were searched again on PET-MAD alone, about three times as hard and from another seed. In rev-vdW-DF2 its top was over 0.1 eV lower (about 14% of a typical barrier) in 24, and that much higher in 11. Only 10 of the lower ones were converged saddles that lead to the products, and those were at most 0.5 eV lower.", "As a test of the program alone, VASP made r²SCAN+rVV10 single points on the same structures for 1099 steps of smaller fragments without spin. Its barriers differed from our DFT code's by a mean 0.004 eV (0.6% of their mean size), and by at most 0.03."], "outcome": "The top is a saddle that was converged on DFT's forces, with a negative curvature along its mode. DFT relaxations from its two sides gave the structures before and after it. Those could stop at 0.05 eV/Å, so either may be a shelf and no true minimum.", "top_above_the_reactants_eV": {"rev-vdW-DF2": 0.27, "r²SCAN+rVV10": 0.31, "optB88-vdW": 0.3, "RPBE": 0.37, "range": "0.10 eV, 32% of their mean size (0.04 eV without RPBE)"}, "reaction_energy_eV": {"rev-vdW-DF2": -0.58, "r²SCAN+rVV10": -0.59, "optB88-vdW": -0.53, "RPBE": -0.42, "range": "0.17 eV, 32% of their mean size (0.06 eV without RPBE)", "signs": "agree"}, "rates": {"about": "By transition-state theory, at kT/h over the highest in free energy of the top and the two sides, with no tunnelling, diffusion or count of equivalent paths. Where two fragments meet, a constant is per site, and is to be multiplied by both coverages. The adsorbate's atoms vibrate harmonically on a rigid slab, with imaginary modes and those under 50 cm⁻¹ raised to that, which understates the entropy of what is loosely bound.", "°C": [200, 300, 400], "forward": {"rev-vdW-DF2_zero_point_change_to_the_top_eV": -0.01, "rev-vdW-DF2_prefactor_over_the_top_at_300_°C_per_s": "2.0e+12", "log10_rate_constant_per_s": {"rev-vdW-DF2": [9.5, 10.0, 10.4], "r²SCAN+rVV10": [9.1, 9.7, 10.1], "optB88-vdW": [9.2, 9.8, 10.2], "RPBE": [8.5, 9.1, 9.6], "range": [1.0, 0.9, 0.8], "range_without_RPBE": [0.4, 0.3, 0.3]}}, "backward": {"rev-vdW-DF2_zero_point_change_to_the_top_eV": -0.01, "rev-vdW-DF2_prefactor_over_the_top_at_300_°C_per_s": "1.6e+12", "log10_rate_constant_per_s": {"rev-vdW-DF2": [3.3, 4.9, 6.0], "r²SCAN+rVV10": [2.7, 4.3, 5.5], "optB88-vdW": [3.5, 5.0, 6.1], "RPBE": [3.8, 5.3, 6.3], "range": [1.1, 1.0, 0.8], "range_without_RPBE": [0.8, 0.7, 0.6]}}}, "in_rev-vdW-DF2": {"apart": {"SiFI*": "Si to 2 Mo", "SiF*": "Si to 2 Mo and 1 Si", "I*": "I to 2 Mo"}, "along_the_path": {"before": {"eV_against_the_top_on_the_structures_mesh": -0.25, "parting_Si2–I3_Å": 2.51, "bonded": "Si to 2 Mo"}, "top": {"eV_against_the_top_on_the_structures_mesh": 0.0, "parting_Si2–I3_Å": 2.75, "bonded": "Si to 2 Mo and 1 Si; I to 1 Si"}, "after": {"eV_against_the_top_on_the_structures_mesh": -0.81, "parting_Si2–I3_Å": 4.48, "bonded": "Si to 2 Mo and 1 Si; I to 2 Mo"}}, "at_the_top": {"bonds_to_the_slab_Å": {"Si2–Mo(s)": [2.47, 2.47], "Si2–Si(s)": [2.85], "I3–Si(s)": [3.12]}, "own_bonds_Å": {"F1–Si2": 1.62, "Si2–I3": 2.75}, "bader_charge_e": -0.28, "bader_charges_e": {"F1": -0.86, "Si2": 0.95, "I3": -0.37}, "work_function_eV": {"clean": 4.92, "with_it": 5.19}, "d_band_centre_of_the_bonded_atoms_when_clean_eV": -0.32, "largest_move_of_a_slab_atom_Å": 0.18, "wavenumbers_cm-1": "46i 37 74 99 139 183 245 276 823", "structure_Å": "F1 0.00 0.00 2.60; Si2 0.44 -0.41 1.10; I3 2.37 -2.19 1.96; Si(s) 1.80 -1.67 -1.06; Mo(s) 1.00 0.99 -0.86; Mo(s) -0.91 -1.07 -0.86"}}, "run_times": ["a search for a fragment's poses with the learned potential PET-MAD (57 atoms): 319 s on 16 vCPUs (AMD EPYC).", "a search for a step's saddles with the learned potential PET-MAD (57 atoms): 1,001 s on 16 vCPUs (Intel Xeon).", "rev-vdW-DF2 search for a saddle and its ends in our DFT code, with the learned potential PET-MAD choosing the steps (57 atoms): 442 s on 16 vCPUs (Intel Xeon).", "rev-vdW-DF2 relaxation of a slab in our DFT code (54 atoms): 20 s on 16 vCPUs (AMD EPYC).", "rev-vdW-DF2 single point on a slab in our DFT code, with a search for lower electronic states, 3 runs (54 to 57 atoms): 14 to 276 s each on 16 vCPUs (AMD EPYC, Intel Xeon).", "r²SCAN+rVV10 single point on a slab in our DFT code, with a search for lower electronic states, 2 runs (54 to 57 atoms): 70 to 105 s each on 16 vCPUs (AMD EPYC, Intel Xeon).", "optB88-vdW single point on a slab in our DFT code, with a search for lower electronic states, 2 runs (54 to 57 atoms): 19 to 29 s each on 16 vCPUs (AMD EPYC).", "RPBE single point on a slab in our DFT code, with a search for lower electronic states, 2 runs (54 to 57 atoms): 16 to 40 s each on 16 vCPUs (AMD EPYC, Intel Xeon).", "searches for saddles and their ends with a learned potential, and not DFT (57 atoms): 25 s on one shared H100.", "rev-vdW-DF2 force constants of an adsorbate by finite differences in our DFT code (57 atoms): 194 s on 16 vCPUs (Intel Xeon)."]}